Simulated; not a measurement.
{"formula": "CaFe2F10", "space_group": "Pc", "property": "spontaneous polarisation and its reversal", "method": {"name": "r²SCAN+U (U = 2.5 eV on Fe), by the Berry phase along a path from a relaxed non-polar structure, at 0 K", "program": "The DFT code, with our own scripts for that structure, the path, the branch and the barrier", "known_error": "In our tests on 22 ferroelectric phases, the polarisation at 0 K was typically 28% from the one measured at finite temperature and usually too high, by half or more in all five with barriers under 5 meV per atom. At worst it was 6.6 times the measured one in SrBi₂Ta₂O₉ and 3.5 times in Sn₂P₂S₆, or 1.9 and 2.3 times other published values, which we took up only after seeing those misses. No measurement tests the barrier or the field."}, "notes": ["The polarisation is the change from the reference, a non-polar structure halfway to the reversed crystal, on the one branch that the Berry phase follows over 11 points of a path from there to the crystal, which are interpolated and not relaxed. It is the charge that this route carries, and one that moves other atoms, or turns whole molecules, can give another size or the opposite sign.", "The components add as vectors along the cell's oblique axes, and so aren't projections.", "References were sought only in the crystal's primitive cell. An antipolar order that needs a larger cell wasn't tried, and could lie far lower, even below the crystal.", "The remaining notes are on the crystal's structure and ground state.", "In our tests on five chlorides and bromides, the gap in r²SCAN with a U was up to 1.5 eV too narrow. We have tested no fluoride, whose gap may be several eV too narrow.", "r²SCAN+U can choose the wrong magnetic order, or give one to a crystal that really has none."], "caution": "Some of these results are doubtful; see the notes after them.", "structure": {"cell": {"a": 5.332, "b": 9.902, "c": 7.626, "beta": 111.4}, "sites": [["Ca", "2a", 0, 0.2354, 0], ["Fe", "2a", 0.3495, 0.0082, 0.3514], ["Fe", "2a", 0.5781, 0.498, 0.6271], ["F", "2a", 0.0707, 0.1236, 0.2931], ["F", "2a", 0.119, 0.1272, 0.7597], ["F", "2a", 0.2952, 0.4019, 0.5893], ["F", "2a", 0.3278, 0.0545, 0.092], ["F", "2a", 0.3734, 0.3537, 0.0296], ["F", "2a", 0.5686, 0.1378, 0.4524], ["F", "2a", 0.5816, 0.4496, 0.3788], ["F", "2a", 0.628, 0.1045, 0.8846], ["F", "2a", 0.7944, 0.3586, 0.7378], ["F", "2a", 0.8687, 0.3984, 0.1611]], "relaxed_in": "r²SCAN+U (U = 2.5 eV on Fe)", "starting_structure": "a calculated one from the Materials Project"}, "values": {"spontaneous_polarisation_μC_per_cm2": 2.4, "switching_barrier_upper_bound_meV_per_atom": 28.4, "polar_well_depth_upper_bound_meV_per_atom": null, "ideal_switching_field_upper_bound_MV_per_cm": null, "its_components_along_the_axes_μC_per_cm2": {"a": 2.4, "c": 1.8}, "quanta_between_branches_μC_per_cm2": {"a": 22.8, "c": 32.6}, "shifts_along_the_polarisation_Å": {"Ca": 0.18, "Fe1": -0.25, "Fe2": 0.27, "F1": -0.36, "F2": -0.18, "F3": 0.25, "F4": -0.35, "F5": 0.28, "F6": -0.29, "F7": 0.27, "F8": -0.18, "F9": 0.3, "F10": 0.25}, "reference_band_gap_eV": 1.43, "reference_energy_above_the_crystal_meV_per_atom": null, "reference_structure": {"space_group": "P2_1/c", "cell": {"a": 5.304, "b": 10.342, "c": 7.462, "beta": 109.84}, "sites": [["Ca", "2a", 0, 0, 0], ["Fe", "4e", 0.4377, 0.2427, 0.3823], ["F", "4e", 0.1418, 0.1629, 0.851], ["F", "4e", 0.2311, 0.1066, 0.2696], ["F", "4e", 0.2773, 0.654, 0.0879], ["F", "4e", 0.3616, 0.6172, 0.5098], ["F", "4e", 0.4338, 0.1926, 0.6333]]}}, "ground_state": {"method": "r²SCAN+U", "program": "dft", "energy_above_hull_meV_per_atom": 8, "magnetic_order": "antiferromagnetic"}, "notes_on_the_results": {"notes": ["Those differ slightly, which adds to the error of any difference between the runs, and can by itself fail a check.", "Relaxed with its symmetry held, the reference came out 0.8 meV per atom above the crystal. It is given with its own axes, origin and order of sites.", "The shifts of the crystal's sites run from the reference to the crystal, and are measured from the mean of the F atoms. The largest shift in any direction is 1.16 Å, of F.", "The path has a hump, 39% of the way from the crystal to the reference. It may be far smaller or absent on a better path, and another route could be easier. Without the hump, the barrier would be the reference's own height.", "The ideal field, which is too unsure to be given as a value, came out as at most 755 MV/cm, from the path's steepest slope of the energy against the polarisation, with the whole crystal turning over at once. Real crystals switch at far lower fields, by moving the walls between domains, if they don't break down first.", "The path has a gap at every point that was calculated.", "With a U this crystal's electrons have several states, which weren't searched again in the reference. That could therefore lie lower, so its energy, the well's depth and the field aren't given as values. Where a reference slides back into the crystal, it is relaxed again from a symmetric filling of the orbitals, which can leave it tens of meV per atom too high."]}, "run_times": {"this_property": ["r²SCAN+U relaxation, 5 runs (26 atoms, 36 k-points, spin-polarised): from 18 s (2 steps) to 2.1 min (17 steps) on 16 vCPUs (AMD EPYC), summing to 6.4 min.", "r²SCAN+U single point, 3 runs (26 atoms, spin-polarised): from 37 s (120 k-points) to 64 s (108 k-points) on 16 vCPUs (AMD EPYC), summing to 2.3 min.", "r²SCAN+U single point with band energies, 2 runs (26 atoms, 108 k-points, spin-polarised): 1.7 min (bands at 59 k-points) and 1.8 min (bands at 108 k-points) on 16 vCPUs (AMD EPYC).", "r²SCAN+U single point with Berry-phase polarisation, 8 runs (26 atoms, 60 k-points, spin-polarised): 2.7 to 3.4 min each on 16 vCPUs (AMD EPYC), summing to 24 min.", "r²SCAN+U single point with Berry-phase polarisation, 5 runs (26 atoms, 60 k-points, spin-polarised): 31 to 48 s each on 16 vCPUs (AMD EPYC), summing to 3.2 min.", "Together these used 11 vCPU-hours."]}}